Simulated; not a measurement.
{"formula": "SrS3", "space_group": "P-42_1m", "property": "large polarons", "method": {"name": "r²SCAN, by Fröhlich's model and Feynman's solution of it, from the band masses, the Born charges and the vibrations at Γ", "program": "dft", "known_error": "In our tests on six simple semiconductors and halides, the electrons' coupling lay within 20% of the value that follows from measurements in five (listed by Devreese, arXiv:cond-mat/0004497) and was half of it in CuCl (whose measured phonon we took from memory), and holes, edges of d or f bands and compounds of Pb, Bi or Po weren't tested."}, "notes": ["Masses are in electron masses, at the polar phonons' energy from each band edge, and α is the Fröhlich coupling. The model leaves out short-range forces, which can trap a carrier whatever its α.", "Here k is in the reciprocal vectors of the cell that is given.", "The remaining notes are on the crystal's structure and ground state.", "The gap in r²SCAN is typically 20 to 30% too narrow, by our tests."], "caution": "The crystal's structure or ground state is in some doubt; see the notes after the results.", "structure": {"cell": {"a": 6.752, "c": 3.961}, "sites": [["Sr", "2a", 0, 0, 0], ["S", "2c", 0, 0.5, 0.1936], ["S", "4e", 0.1846, 0.6846, 0.4734]], "relaxed_in": "r²SCAN", "starting_structure": "a calculated one from the Materials Cloud three-dimensional crystals database, as copied in the data set Massive Atomic Diversity"}, "values": {"electron_frohlich_coupling": 2.27, "electron_polaron_binding_meV": 54, "electron_polaron_mass_m_e": 1.3, "hole_frohlich_coupling": 4.33, "hole_polaron_binding_meV": 105, "hole_polaron_mass_m_e": 7.9, "mean_longitudinal_polar_phonon_meV": 23}, "ground_state": {"method": "r²SCAN", "program": "dft", "energy_above_hull_meV_per_atom": 40, "magnetic_order": "none"}, "notes_on_the_results": {"notes": ["ε∞ is 5.69 and ε₀ is 13.2, and 1/ε∞ − 1/ε₀, as a mean over directions, is 0.0999. The longitudinal polar modes that screen most lie between 15 and 32 meV.", "Electrons, at Γ: the conductivity mass is 0.77, and α uses ⟨√m⟩² = 0.84. Summed over the polar modes, α is 2.27, and with a mean phonon of 23 meV the length √(ħ/2mω) is 14.1 Å. The polaron is bound by 53.6 meV, and its mass is 1.3. With the band's anisotropy, the coupling adds to the polaron's mass, to first order, as α = 2.77 would in a round band. By direction and band, the masses run from about 0.48 to 6.2 or more, so one mass stands for them only roughly. The band is no ellipsoid, and by a rough estimate its warping could change the polaron's mass by a tenth to a fifth.", "Holes, at a point near k = (0.07, 0.07, 0): the conductivity mass is 2.5, and α uses ⟨√m⟩² = 3.1. Summed over the polar modes, α is 4.33, and with a mean phonon of 23 meV the length √(ħ/2mω) is 7.4 Å. The polaron is bound by 105 meV, and its mass is 7.9. By direction and band, the masses run from about 1.8 to 5.4 or more, so one mass stands for them only roughly.", "Each band within 0.12 eV of an edge is calculated out to 0.4 Å⁻¹ from it, and interpolated smoothly between the calculated directions. The conductivity mass is from the carriers' mean squared speed in those bands, by Boltzmann's weights. Their kT is set to two fifths of the phonons' energy, so that a parabolic band's current would be carried at that energy.", "For the coupling and the range of masses, a band is taken as a parabola in each direction, which understates α and the polaron's mass where it flattens further out. Where it doesn't reach the phonons' energy, the parabola is fitted where it comes nearest to that, and is rough. In the coupling, a split-off band counts by its Boltzmann factor at 300 K, or is left out if it's over 0.04 eV away and flat in some direction. A polaron's mass is the conductivity mass times the factor that Feynman's whole solution gives for the ellipsoid that best fits its band.", "The remaining notes are on the crystal's structure and ground state.", "Another structure of this formula, one from the Materials Project in space group Aea2, lies 7 meV per atom below the crystal."]}, "run_times": {"this_property": ["r²SCAN DFPT Γ-point phonons, permittivity and Born charges with their ground state (8 atoms, 80 k-points, further k-points of its own for the field's response): 18 s on 16 vCPUs (AMD EPYC).", "r²SCAN single point with band energies, 4 runs (8 atoms, 48 k-points): from 6 s (bands at 1 k-point) to 28 s (bands at 169 k-points) on 4 vCPUs, summing to 65 s.", "Together these used 9.1 vCPU-minutes."]}}